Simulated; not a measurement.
{"material": "amorphous SiO₂/largely crystalline HfO₂ with an oxide layer of 50% Ge and 50% La, at 3.6×10¹⁴ cations/cm²", "family": "thinner and thicker dipole layers between amorphous silica and largely crystalline hafnia", "design": {"dopant": "La", "codopant": "Ge", "share": 50, "cations": 4}, "added_cations_1e14_per_cm2": {"Ge": 1.81, "La": 1.81}, "method": "Learned potentials made this structure. NEP89 quenched the two films, and PET-MAD relaxed them, and then, with every mass set to 25 u, melted the middle of the stack at 5000 K, held it at 3200 K for 4.5 ps, cooled it to 1400 K in 9 ps and then to 100 K, and relaxed it. r²SCAN at 500 eV (PAW, Γ point, dipole correction) then relaxed it for up to 12 steps, towards 0.12 eV/Å. Atoms tagged 0 stayed where the potentials put them, and those tagged 2 moved as one body. The undoped stacks' and crystalline oxides' values were calculated beforehand in the DFT code, with the same PAW files. A threshold shift is the vacuum step of a blank, which is the same stack with a layer of HfO₂, less this stack's. The blank's layer has as many cations as this one. What HSE06 adds to the blank is taken from a blank with eight. No cell was tested for whether bonds still join the silica to the hafnia.", "check_against_measurements": "At this dose the method failed its check. With La, Al and Y, mean shifts from the blank were 0.165 V off, where predicting no shift gives 0.166, though the three came out in the measured order. From the stack with no layer, which wasn't the check's zero, they were 0.05 V off. The measured values were interpolated or scaled from other doses, and the other elements and quantities are unchecked at this one. No measured shift was compared for Ge. Measured with La alone, in other stacks: −55 mV for each 10¹⁴/cm² (Suarez-Segovia et al., IEEE Electron Device Letters), and −0.35 V from a cap of unknown dose (Sato et al., VLSI Symposium 2008).", "limits": "There is no silicon channel, gate metal or fixed charge, and the layer was put at the interface by hand. The potentials have no explicit long-range electrostatics. PET-MAD's energies favour large dipoles more than r²SCAN's do, so it probably exaggerates differences between layers. The slab's free faces can set its gap. The melt's height is fixed by an assumed volume for each oxide, which the added thickness mostly repeats.", "note": "This is one small glass. Its step scatters from glass to glass by 0.6 to 1.2 V, depending on the layer, so only the mean of many is a prediction. A state's shares are as the DFT code divides it among the atoms, and another division would give other shares.", "zero_of_the_shifts": "The blank only adds HfO₂ to HfO₂, which should shift nothing, yet its vacuum step lies 0.21 ± 0.05 V from that of the stack with no layer, for an unknown cause. So the zero of these shifts is unsure by about that much, and those from the blank were mostly more negative than the measured ones.", "threshold_shift_of_all_cells_V": {"mean": -0.225, "standard_error": 0.069, "cells": 127, "mean_from_the_stack_with_no_layer": -0.007}, "r2SCAN": {"vacuum_step_hafnia_less_silica_eV": -0.551, "slab_gap_eV": 3.987, "highest_filled_state_shares": {"Si": 0.0, "O": 0.94, "Hf": 0.05, "La": 0.0, "Ge": 0.0}, "lowest_empty_state_shares": {"Si": 0.02, "O": 0.53, "Hf": 0.17, "La": 0.13, "Ge": 0.14}, "threshold_shift_V": -0.709, "largest_force_left_eV_per_angstrom": 0.071, "dopants": {"Ge": {"effective_coordination_number": 4.46, "oxygen_bond_angstrom": 1.804, "share_of_its_oxygens_on_Si": 0.12, "share_of_its_oxygens_on_Hf": 0.75}, "La": {"effective_coordination_number": 4.56, "oxygen_bond_angstrom": 2.413, "share_of_its_oxygens_on_Si": 0.2, "share_of_its_oxygens_on_Hf": 0.8}}, "Si_O_Si_bridges": 46, "oxygens_on_one_Si": 4, "O_O_bonds": 0}, "structure_from_the_learned_potentials": {"cell_angstrom": [10.5, 10.5, 28.0], "elements": "Si O Si O O O O O O Si O O O O Si Si O Si O Si O O O O Si O Si Si O O Si O O Si Si Si O O O Si O Si O O O Si Si Si Si O O O O O O O O O O O Si Si O O Si O O Si O O O O O O O Hf Hf O O Hf O O O Hf O O Hf O Hf O O Hf O Hf O O Hf Hf O O Hf O O Hf O O O O Hf Hf Hf O O O O O Hf O Hf O O O O O O O O Hf Hf O O O Hf Hf Hf O O O O O O Hf Hf O La O O O O Ge O La Ge O O", "tags": "00010100001101010001111001111001111101100101001000011001000111011110001111212111112121212121211111221211212122221112212222211211122122121222122211111111111", "positions_angstrom": [[9.522, 5.212, 6.442], [1.116, 10.161, 7.653], [8.882, 2.516, 6.435], [1.734, 9.937, 11.776], [2.77, 6.05, 5.61], [8.329, 2.969, 12.484], [8.828, 3.955, 5.658], [6.67, 3.954, 9.008], [2.35, 8.626, 5.728], [1.227, 9.735, 6.063], [10.421, 7.881, 12.46], [9.682, 5.281, 12.495], [7.623, 1.512, 6.168], [4.517, 8.244, 10.131], [9.323, 7.994, 6.382], [3.376, 4.428, 9.18], [2.025, 3.406, 5.347], [4.542, 7.228, 8.893], [2.175, 1.933, 7.398], [2.897, 0.342, 11.1], [8.396, 1.026, 10.72], [0.793, 1.812, 9.592], [2.611, 1.892, 11.523], [5.944, 7.46, 8.074], [6.15, 8.318, 6.694], [4.401, 10.415, 11.521], [9.372, 6.775, 11.908], [10.203, 7.945, 9.491], [2.838, 0.273, 9.473], [8.635, 5.38, 7.81], [1.447, 2.0, 5.941], [6.765, 9.563, 10.387], [6.178, 2.29, 10.956], [6.788, 7.598, 13.35], [9.429, 3.891, 11.716], [1.476, 2.758, 10.752], [1.71, 0.561, 5.22], [4.254, 3.106, 9.442], [5.614, 8.396, 12.533], [3.375, 7.465, 6.178], [9.518, 6.581, 5.6], [7.431, 1.744, 11.824], [7.717, 8.217, 6.274], [4.243, 5.755, 9.533], [3.365, 7.484, 7.803], [2.111, 4.739, 6.323], [1.408, 8.325, 11.851], [8.258, 4.146, 8.785], [6.875, 0.624, 7.334], [3.033, 4.495, 7.619], [9.944, 7.774, 7.888], [6.927, 0.826, 13.018], [0.332, 3.091, 11.852], [5.924, 9.937, 6.786], [8.842, 2.826, 8.033], [9.469, 9.308, 9.986], [4.935, 7.755, 5.723], [0.576, 4.932, 6.822], [10.242, 9.147, 5.694], [1.194, 7.945, 10.212], [8.158, 10.207, 9.805], [5.785, 2.679, 9.439], [5.98, 1.523, 8.327], [9.431, 6.75, 10.284], [5.369, 9.178, 11.127], [8.988, 4.147, 10.21], [7.827, 7.014, 12.289], [1.67, 0.915, 8.55], [10.326, 1.927, 6.063], [8.086, 10.448, 8.18], [2.062, 4.146, 10.12], [3.128, 9.423, 16.904], [4.933, 1.176, 19.127], [5.819, 6.901, 16.752], [1.44, 4.706, 22.776], [8.621, 10.442, 17.421], [8.446, 6.151, 21.246], [6.406, 1.543, 16.97], [1.412, 3.769, 18.849], [10.285, 7.907, 18.64], [1.495, 1.21, 19.14], [10.359, 9.378, 17.136], [6.688, 2.315, 20.77], [1.535, 0.016, 17.534], [1.434, 2.262, 22.713], [3.346, 1.606, 17.086], [3.189, 3.558, 22.352], [4.985, 4.231, 15.253], [6.69, 3.565, 22.356], [10.468, 1.415, 17.116], [4.943, 9.956, 22.772], [6.625, 2.552, 18.681], [10.187, 7.558, 20.755], [1.45, 5.244, 17.276], [8.461, 8.815, 18.769], [1.49, 6.45, 19.077], [6.91, 10.422, 14.784], [4.953, 0.053, 17.292], [6.693, 10.285, 20.959], [8.446, 9.963, 22.77], [10.254, 2.652, 18.677], [3.193, 5.029, 20.96], [2.499, 7.763, 12.896], [3.239, 7.743, 18.567], [10.19, 10.284, 20.948], [4.928, 9.028, 18.658], [3.188, 2.308, 20.764], [3.21, 4.195, 17.277], [4.944, 0.899, 21.25], [10.193, 8.812, 22.338], [1.441, 0.896, 21.237], [10.182, 2.312, 20.758], [1.88, 1.816, 14.892], [10.128, 4.028, 17.016], [8.171, 6.29, 18.898], [8.442, 2.27, 22.722], [4.944, 6.147, 21.249], [10.088, 6.448, 17.225], [3.195, 8.81, 22.342], [6.704, 7.563, 20.764], [3.197, 7.556, 20.76], [3.195, 10.281, 20.952], [4.937, 4.708, 22.78], [1.644, 4.389, 15.338], [4.958, 10.115, 15.209], [1.443, 7.515, 22.708], [7.67, 4.93, 16.166], [3.37, 2.818, 18.769], [6.533, 7.754, 18.526], [8.453, 7.519, 22.72], [6.692, 5.036, 20.966], [4.895, 6.581, 19.174], [8.441, 0.903, 21.244], [1.442, 6.142, 21.242], [3.222, 3.196, 15.576], [4.936, 2.265, 22.726], [8.591, 0.666, 15.496], [4.948, 7.516, 22.718], [8.442, 4.713, 22.777], [10.192, 5.029, 20.956], [8.369, 3.705, 18.639], [6.698, 8.813, 22.348], [10.189, 3.559, 22.348], [1.444, 9.956, 22.763], [3.681, 8.056, 14.875], [8.493, 1.172, 19.038], [1.554, 9.001, 18.914], [5.134, 3.743, 18.846], [7.525, 8.63, 14.315], [8.751, 5.175, 17.578], [2.695, 6.853, 16.775], [10.411, 2.6, 14.996], [6.063, 5.522, 15.706], [6.836, 9.519, 16.983], [5.93, 6.478, 14.159]]}, "structure_after_r2SCAN": {"cell_angstrom": [10.5, 10.5, 28.0], "elements": "Si O Si O O O O O O Si O O O O Si Si O Si O Si O O O O Si O Si Si O O Si O O Si Si Si O O O Si O Si O O O Si Si Si Si O O O O O O O O O O O Si Si O O Si O O Si O O O O O O O Hf Hf O O Hf O O O Hf O O Hf O Hf O O Hf O Hf O O Hf Hf O O Hf O O Hf O O O O Hf Hf Hf O O O O O Hf O Hf O O O O O O O O Hf Hf O O O Hf Hf Hf O O O O O O Hf Hf O La O O O O Ge O La Ge O O", "tags": "00010100001101010001111001111001111101100101001000011001000111011110001111212111112121212121211111221211212122221112212222211211122122121222122211111111111", "positions_angstrom": [[9.522, 5.212, 6.442], [1.116, 10.161, 7.653], [8.882, 2.516, 6.435], [1.743, 9.934, 11.767], [2.77, 6.05, 5.61], [8.331, 2.952, 12.483], [8.828, 3.955, 5.658], [6.67, 3.954, 9.008], [2.35, 8.626, 5.728], [1.227, 9.735, 6.063], [10.466, 7.881, 12.402], [9.651, 5.294, 12.487], [7.623, 1.512, 6.168], [4.492, 8.28, 10.092], [9.323, 7.994, 6.382], [3.372, 4.433, 9.182], [2.025, 3.406, 5.347], [4.542, 7.228, 8.893], [2.175, 1.933, 7.398], [2.896, 0.355, 11.098], [8.4, 1.037, 10.694], [0.784, 1.815, 9.581], [2.594, 1.904, 11.509], [5.944, 7.46, 8.074], [6.15, 8.318, 6.694], [4.405, 10.447, 11.498], [9.406, 6.784, 11.862], [10.217, 7.952, 9.473], [2.84, 0.286, 9.469], [8.635, 5.38, 7.81], [1.447, 2.0, 5.941], [6.745, 9.586, 10.343], [6.174, 2.314, 10.944], [6.795, 7.567, 13.237], [9.411, 3.903, 11.716], [1.462, 2.769, 10.737], [1.71, 0.561, 5.22], [4.246, 3.109, 9.427], [5.611, 8.395, 12.465], [3.375, 7.465, 6.178], [9.518, 6.581, 5.6], [7.422, 1.746, 11.795], [7.717, 8.217, 6.274], [4.243, 5.759, 9.535], [3.365, 7.484, 7.803], [2.111, 4.739, 6.323], [1.442, 8.313, 11.762], [8.258, 4.146, 8.785], [6.875, 0.624, 7.334], [3.033, 4.495, 7.619], [9.944, 7.774, 7.888], [6.894, 0.795, 12.939], [0.317, 3.101, 11.838], [5.924, 9.937, 6.786], [8.842, 2.826, 8.033], [9.443, 9.282, 9.997], [4.935, 7.755, 5.723], [0.576, 4.932, 6.822], [10.242, 9.147, 5.694], [1.224, 7.996, 10.124], [8.155, 10.206, 9.801], [5.778, 2.686, 9.43], [5.98, 1.523, 8.327], [9.524, 6.705, 10.243], [5.356, 9.203, 11.088], [8.978, 4.144, 10.21], [7.858, 7.093, 12.139], [1.67, 0.915, 8.55], [10.326, 1.927, 6.063], [8.086, 10.448, 8.18], [2.05, 4.156, 10.108], [3.088, 9.272, 16.712], [4.89, 1.075, 18.862], [5.757, 6.787, 16.474], [1.383, 4.601, 22.505], [8.629, 10.29, 17.213], [8.388, 6.046, 20.975], [6.312, 1.427, 16.64], [1.357, 3.656, 18.567], [10.25, 7.755, 18.368], [1.452, 1.104, 18.887], [10.343, 9.219, 16.869], [6.631, 2.211, 20.499], [1.492, -0.118, 17.31], [1.376, 2.158, 22.443], [3.276, 1.466, 16.846], [3.132, 3.454, 22.082], [4.925, 4.111, 14.959], [6.633, 3.46, 22.086], [10.421, 1.259, 16.907], [4.886, 9.852, 22.502], [6.57, 2.428, 18.39], [10.13, 7.453, 20.484], [1.403, 5.1, 16.99], [8.442, 8.686, 18.526], [1.433, 6.323, 18.802], [6.84, 10.382, 14.699], [4.87, -0.066, 17.083], [6.636, 10.18, 20.689], [8.389, 9.858, 22.5], [10.196, 2.542, 18.424], [3.136, 4.924, 20.69], [2.565, 7.662, 12.686], [3.185, 7.618, 18.324], [10.132, 10.18, 20.678], [4.879, 8.906, 18.436], [3.131, 2.203, 20.494], [3.166, 4.06, 16.99], [4.886, 0.795, 20.98], [10.136, 8.707, 22.068], [1.384, 0.792, 20.967], [10.125, 2.207, 20.488], [1.843, 1.622, 14.655], [10.067, 3.885, 16.743], [8.123, 6.173, 18.612], [8.384, 2.165, 22.451], [4.886, 6.043, 20.978], [10.035, 6.306, 16.938], [3.137, 8.706, 22.072], [6.646, 7.459, 20.493], [3.139, 7.452, 20.489], [3.138, 10.176, 20.681], [4.88, 4.604, 22.51], [1.59, 4.222, 15.06], [4.882, 10.002, 15.014], [1.385, 7.41, 22.438], [7.611, 4.793, 15.896], [3.317, 2.708, 18.501], [6.48, 7.641, 18.266], [8.396, 7.415, 22.45], [6.635, 4.931, 20.696], [4.84, 6.462, 18.9], [8.384, 0.799, 20.973], [1.385, 6.038, 20.971], [3.162, 3.047, 15.296], [4.879, 2.161, 22.456], [8.589, 0.571, 15.302], [4.891, 7.411, 22.448], [8.385, 4.609, 22.507], [10.135, 4.925, 20.686], [8.304, 3.588, 18.368], [6.641, 8.708, 22.078], [10.131, 3.455, 22.078], [1.387, 9.852, 22.493], [3.682, 7.926, 14.701], [8.424, 1.06, 18.776], [1.493, 8.882, 18.689], [5.093, 3.625, 18.551], [7.486, 8.573, 14.254], [8.699, 5.047, 17.293], [2.637, 6.721, 16.519], [10.341, 2.376, 14.76], [6.009, 5.385, 15.447], [6.791, 9.434, 16.8], [5.966, 6.347, 13.908]]}, "run_times": ["melt and quench of 2 cells with the learned potential PET-MAD, 64 runs (155 atoms): 2,180 to 5,433 s each on 4 vCPUs (AMD EPYC, Intel Xeon).", "r²SCAN relaxation, 128 runs (155 atoms): 104 to 811 s each on 16 vCPUs (AMD EPYC, Intel Xeon).", "HSE06 single point, 4 runs (155 atoms): 494 to 588 s each on 16 vCPUs (AMD EPYC)."]}